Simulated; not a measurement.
{"what": "Modifying a surface, as before an etch: OH replaced by F, on α-quartz SiO₂(0001) with 9.7 geminal silanols per nm²", "coverage": "14 exchanges in the cell, which is 9.7 per nm², or 2 for each (1×1) cell of the unreconstructed face", "series": "The coverage changes, through 1, 5, 9 and 14 in the cell.", "method": "Plane-wave PAW DFT in our DFT code, with a smooth cutoff centred on 570 eV, a Γ-centred 2×2 mesh, a dipole correction, and Gaussian smearing of 0.02 eV, extrapolated to zero. Slabs and gases were relaxed in r²SCAN+rVV10. RPBE, rev-vdW-DF2 and HSE06 are single points on the r²SCAN+rVV10 structures and lattice, and of those only rev-vdW-DF2 has dispersion. The cell keeps the untreated lattice, so a modified layer can be strained. Energies have no zero-point, thermal or spin–orbit terms, and none is a barrier. Each slab's energy had a search for lower electronic states, spin-polarised ones included (a lighter one in HSE06). Each gas is the lowest of a few shapes, in each functional's own lowest spin, which needn't be the measured ground state.", "starting_surface": "H₂₈O₈₄Si₃₅, over 143.6 Å². The slab was cut from the bulk crystal, with five planes of Si. Its lowest layers are held at the bulk's places, and their cut bonds are capped with OH. Its top was annealed with the learned potential PET-MAD-S 1.6, and r²SCAN+rVV10 then chose among several forms.", "search": "Basin hopping with short anneals, on the learned potentials PET-MAD-XS and PET-MAD-S (1.6), which have no spin, tried 47,243 structures, with the added atoms on the surface, in its bonds and beneath it. The lowest structures from other starting surfaces and with other added elements were also tried here, first on a learned potential. The surface's own atoms could move, but none was added or lost beyond the exchange, which fixes only the net composition. A structure didn't count if a molecule had come off (but for a hydride that hydrogen bonds hold), if two like added atoms had bonded, if one lay among the held atoms, or if it stood over 6 Å above the starting top. DFT calculated 16 of them and relaxed 2, with PET-MAD-S choosing the optimiser's steps. The lowest in this cell needn't be the real surface's form, nor one that it can reach.", "known_errors": "This surface's values haven't been checked against measurements. On elemental metals, r²SCAN+rVV10 overbound 14 measured adatoms by a mean 12% of their bonds (0.41 eV), and RPBE erred by 5%. Against nine measured enthalpies of reactions among main-group gases, the bare electronic energies were off by a mean 2% (0.16 eV) in r²SCAN+rVV10, 8% in RPBE, 5% in rev-vdW-DF2 and 2% in HSE06. Against four of tungsten's fluorides, which also lack spin–orbit coupling, r²SCAN+rVV10 overbound by a mean 7% (0.9 eV). Removal energies haven't been checked against measurements, and aren't etch rates. They can jump by several eV between coverages, with how well the hole heals. Of about 1,600 whose remaining atoms another calculation also reached, a fifth were over 10% lower with the rest in its lowest known form. RPBE's removal energies can be far below the others'. In one test each on Si, TiN and HfO₂, relaxing the slabs in RPBE at its own volume raised them by 1, 5 and 19% (up to 0.65 eV), which closed under a fifth of that difference. A second search, twice as hard and from another seed, ended over 0.05 eV a cell above or below the first in 3 of 78 plain overlayers, and in 33 of 76 rebuilt layers. Those 33 differed by a median 3% of the mean reaction energy (0.04 eV), and four by over 10%. On the same structures and one k-point, VASP differed from our DFT code by a mean 0.7% in both 173 reaction energies (0.01 eV) and 100 removal energies (0.03 eV).", "lowest_structure_in_r²SCAN+rVV10": "The added atoms lie on the surface, and break none of its back bonds.", "reaction_energies_eV (negative is downhill)": [{"reaction": "OH(surface) + HF(g) → F(surface) + H₂O(g)", "mean_from_the_starting_surface": {"r²SCAN+rVV10": -0.21, "RPBE": -0.3, "rev-vdW-DF2": -0.17, "HSE06": -0.23}, "methods_on_its_sign": "they agree", "mean_from_9_to_14_in_the_cell": {"r²SCAN+rVV10": -0.22, "RPBE": -0.31, "rev-vdW-DF2": -0.19, "HSE06": -0.24}}, {"reaction": "OH(surface) + 1/2 F₂(g) → F(surface) + 1/2 O₂(g) + 1/2 H₂(g)", "mean_from_the_starting_surface": {"r²SCAN+rVV10": -0.54, "RPBE": -0.64, "rev-vdW-DF2": -0.46, "HSE06": -0.52}, "methods_on_its_sign": "they agree"}], "taking_off_an_atom": {"about": "The energy to take one atom of the surface into the gas, alone or with ligands from within 5 Å. PET-MAD-S ranked up to 12 unlike atoms that have enough within that reach, mostly with only their own and the nearest others, and DFT relaxed what the easiest of those left behind. That had no further search, so each value is an upper bound on its reaction's energy in this cell. A lone atom was taken from a modified site. Bonds and moves are net changes, since a like atom can drop into the hole. Only these products were tried."}, "the_modified_layer": {"about": "All in r²SCAN+rVV10, as means over each group. For the surface's own atoms, two numbers are the values before and after the modification. Bonds are judged by distance. A back bond joins two of the starting surface's atoms, other than H and terminal groups, and counts as broken once it's 25% longer or another atom has gone into it. ICOHP (more negative for a stronger covalent bond, and not a bond energy) and the bond order ICOBI come from our DFT code's own, still provisional projection, and compare only between bonds of the same elements. Bader's charges are left out where their basins are in doubt. Löwdin's depend on the projection, and show only trends.", "added_atoms": [{"atoms": "14 F, bonded to 1 Si", "height_over_those_Å": 0.84, "Bader_charge_e": -0.86, "Löwdin_charge_e": -0.46, "F–Si": {"length_Å": 1.567, "ICOHP_eV": -9.21, "ICOBI": 0.69}}], "lowest_and_highest_added_atom_over_the_starting_top_Å": [-0.66, 0.24], "mean_distance_to_the_nearest_like_added_atom_Å": {"F": 2.53}, "the_surface's_atoms": [{"atoms": "7 Si, bonded to 2 F of the added atoms", "rise_Å": -0.04, "Bader_charge_e": [3.34, 3.38], "change_of_Löwdin_charge_e": 0.16, "back_bonds_an_atom": {"before": 2.0, "kept": 2.0}, "kept_back_bonds": {"to": "O", "length_Å": [1.62, 1.606], "ICOHP_eV": [-8.92, -9.16], "ICOBI": [0.742, 0.768]}}], "broken_back_bonds_in_the_cell": 0}, "levels_eV": {"about": "The edges are the highest filled and lowest empty levels on the mesh, from the vacuum over the top face. The whole slab's are often states of its untreated back. They are a thin slab's, which may be surface states, and aren't the bulk's ionisation energy or electron affinity.", "edges": {"r²SCAN+rVV10": {"before": {"whole_slab": [-8.36, -1.91]}, "after": {"whole_slab": [-9.31, -2.77]}}, "HSE06": {"before": {"whole_slab": [-9.29, -1.64]}, "after": {"whole_slab": [-10.27, -2.55]}}}, "rise_of_the_vacuum_level_over_the_held_atoms'_potential": {"r²SCAN+rVV10": 0.94, "RPBE": 0.91, "rev-vdW-DF2": 0.91, "HSE06": 0.98}}, "other_structures": {"others_that_r²SCAN+rVV10_relaxed_to_within_0.01_to_0.2_eV_a_cell": 0, "some_with_other_sites_or_bonds (which needn't be the next lowest)": [{"r²SCAN+rVV10_energy_above_this_one_eV_a_cell": 1.25, "added_atoms": "13 F bonded to 1 Si; 1 F bonded to 1 Si, with at least one of those over 0.6 Å above it. Broken bonds of the surface's own: 0."}]}, "structure": {"about": "Relaxed in r²SCAN+rVV10, in Cartesian Å, and without its 77 deepest atoms.", "cell": [[12.878, 0.0, 0.0], [-6.439, 11.153, 0.0], [0.0, 0.0, 29.0]], "added": ["F 10.18 1.27 11.53", "F 9.26 6.05 11.53", "F -4.53 10.83 11.53", "F 0.07 9.24 11.53", "F 4.66 7.65 11.53", "F 0.99 4.46 11.53", "F 5.58 2.87 11.53", "F -3.34 8.79 10.63", "F 2.18 2.42 10.63", "F 6.78 0.83 10.63", "F 4.94 10.39 10.63", "F 10.46 4.01 10.63", "F 1.26 7.20 10.63", "F 5.86 5.61 10.63"], "others": ["Si 10.81 0.65 10.24", "Si -2.99 5.43 10.24", "Si -3.91 10.21 10.24", "Si 0.69 8.61 10.24", "Si 1.61 3.83 10.24", "Si 6.21 2.24 10.24", "Si 5.29 7.02 10.24", "O 1.89 9.51 9.68", "O -1.79 6.33 9.68", "O -2.71 11.11 9.68", "O 2.81 4.73 9.68", "O 7.41 3.14 9.68", "O -0.87 1.55 9.68", "O 6.49 7.92 9.68", "O 9.69 0.51 9.09", "O 8.77 5.29 9.09", "O -5.03 10.07 9.09", "O -0.43 8.47 9.09", "O 4.17 6.88 9.09", "O 0.49 3.69 9.09", "O 5.09 2.10 9.09", "Si 2.27 10.53 8.49", "Si 7.79 4.15 8.49", "Si 6.87 8.93 8.49", "Si -1.41 7.34 8.49", "Si 4.11 0.97 8.49", "Si 3.19 5.75 8.49", "Si -0.49 2.56 8.49", "O 7.40 0.08 7.87", "O 5.56 9.64 7.87", "O 2.80 1.67 7.87", "O 1.88 6.45 7.87", "O 6.48 4.86 7.87", "O -1.80 3.26 7.87", "O -2.72 8.04 7.87", "O 3.93 4.93 7.30", "O 3.01 9.71 7.30", "O 8.53 3.34 7.30", "O -0.67 6.52 7.30", "O 4.85 0.15 7.30", "O 7.61 8.12 7.30", "O 0.25 1.74 7.30"]}, "run_times": ["r²SCAN+rVV10 relaxation of the starting surface in our DFT code, with other functionals' single points (147 atoms): 411 s on 16 vCPUs (AMD EPYC).", "r²SCAN+rVV10 relaxations of a gas in our DFT code, with other functionals' single points, 6 runs (2 to 5 atoms): 29 to 1,851 s each on 8 vCPUs (AMD EPYC).", "relaxations with the treatment undone, on the learned potential PET-MAD-S (1.6): 375 s on 16 vCPUs (AMD EPYC).", "HSE06 single points in our DFT code, from r²SCAN+rVV10's states, 2 runs (133 to 147 atoms): 38 to 65 s each on one H200.", "basin hopping on the learned potentials PET-MAD-XS and PET-MAD-S (1.6), 2 runs (133 atoms): 3,511 to 3,644 s each on 16 vCPUs (AMD EPYC).", "r²SCAN+rVV10 relaxations of a coverage's candidates in our DFT code, with other functionals' single points (133 atoms): 1,194 s on 16 vCPUs (AMD EPYC).", "relaxations with a learned potential, and not DFT, 6 runs (133 atoms): 1 to 3 s each on one shared H100.", "r²SCAN+rVV10 relaxations of the surfaces that products leave behind, in our DFT code, with other functionals' single points (128 atoms): 396 s on 16 vCPUs (AMD EPYC)."]}